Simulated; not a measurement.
{"formula": "Mg7(PO4)2(OH)8", "space_group": "P2_1/c", "property": "a calculation that gave no result", "of": {"calculation": "Bader's analysis"}, "method": {"name": "Bader's analysis, for the crystal as relaxed in r²SCAN", "program": "dft"}, "notes": ["The remaining notes are on the crystal's structure and ground state.", "The gap in r²SCAN is typically 20 to 30% too narrow, by our tests."], "structure": {"cell": {"a": 5.236, "b": 11.626, "c": 10.474, "beta": 113.9}, "sites": [["Mg", "2a", 0, 0, 0], ["Mg", "4e", 0.0494, 0.1767, 0.7888], ["Mg", "4e", 0.2514, 0.7091, 0.9957], ["Mg", "4e", 0.2547, 0.0695, 0.505], ["H", "4e", 0.2639, 0.2522, 0.6274], ["H", "4e", 0.2944, 0.5246, 0.8019], ["H", "4e", 0.3199, 0.1581, 0.3062], ["H", "4e", 0.3508, 0.6323, 0.6538], ["P", "4e", 0.3202, 0.5801, 0.2896], ["O", "4e", 0.1654, 0.6545, 0.5896], ["O", "4e", 0.1648, 0.1817, 0.6255], ["O", "4e", 0.1862, 0.5699, 0.1251], ["O", "4e", 0.2046, 0.0145, 0.8545], ["O", "4e", 0.2463, 0.6989, 0.3277], ["O", "4e", 0.3133, 0.5635, 0.8872], ["O", "4e", 0.3322, 0.1991, 0.3897], ["O", "4e", 0.3609, 0.0701, 0.1629]], "relaxed_in": "r²SCAN", "starting_structure": "a measured one from the Crystallography Open Database"}, "ground_state": {"method": "r²SCAN", "program": "dft", "energy_above_hull_meV_per_atom": 0, "magnetic_order": "none"}, "notes_on_the_results": {"notes": ["The DFT code has no result, since this run didn't finish."]}, "run_times": {"this_calculation": ["r²SCAN single point with Bader charges, stopped by an error, 3 runs (66 atoms, 72 k-points): 5.8 to 8.8 min each on 16 vCPUs (AMD EPYC), summing to 20 min."]}}